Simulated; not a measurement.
{"material": "amorphous Ti₀.₈Ca₀.₂O₁.₈ on Si", "family": "amorphous insulators on silicon, germanium and other cubic channels", "design": {"channel": "Si", "host": "Ti", "guest": "Ca", "share": 0.2, "nitrogen": 0}, "what": "one periodic stack of amorphous Ti₀.₈Ca₀.₂O₁.₈ and Si(001), with two interfaces", "formula": "Ca8Ti32O88Si88", "method": "A stack is periodic, with two abrupt interfaces on Si(001), and has no native oxide, interlayer, hydrogen or fixed charge. The insulator has just enough extra anions to take the electrons of the faces' cut bonds. The insulator was melted and quenched between the faces by the learned potential PET-MAD, with every mass set to 25 u, under restraints that keep the channel whole, its back bonds free of anions, the anions apart and the film unpolarised. Then r²SCAN relaxed it for up to about eight steps at one k-point, with the channel's inner planes held, and lined up the two sides by the potentials at their atoms. The insulator's edges are medians over 6 cells of the glass alone, which PET-MAD quenched and r²SCAN relaxed. They are from PBE0 with 1/ε∞ of exact exchange, in one snapshot of PET-MAD's zero-point and 300 K vibrations. The channel's edges are HSE06's at r²SCAN's lattice, with the valence edge raised as spin–orbit coupling raises r²SCAN's. The code is our DFT code, but for the channel's lattice and spin–orbit shift and the glass's ε∞, which are VASP's.", "check_against_measurements": {"summary": "This method failed its check, against internal photoemission from one group on 12 channels and photoemission from seven groups on silicon. Between channels, a change in the insulator's conduction edge over the channel's valence edge was 0.68 eV off (root mean square), where 0.5 was allowed and predicting no change gives 0.70. A change of insulator was 0.69 eV off for electrons, against 0.64, and 0.87 for holes, against 0.92. Without silica, both were about twice as far off as predicting no change. Against internal photoemission, the conduction edges of insulators other than silica lay 0.5 eV too low on silicon, on average, and 0.5 eV too high on germanium. Barriers for holes were 0.7 eV too high on average, and Al₂O₃'s and HfO₂'s on silicon 0.9 to 2.3 eV too high. Nine of the alloy channels weren't compared, SiGe among them. The channel's gap, which the barrier for electrons subtracts, is unchecked, as are the density, the permittivity and the bonds.", "properties": {}}, "caveats": ["The potential feels no long-range field, and it sets where the ions near the interface end up, and so the interface's dipole. Melting eight pairs again in r²SCAN moved their mean barriers by up to 0.7 eV, and the standard errors leave that out.", "A stack has a gap if r²SCAN gives it over 0.3 eV at its one k-point. The others are averaged in, and the mean is unsound if they are the majority.", "By our own rule, a cell is partly crystallised if its cations' strongest Bragg peak is over half a perfect crystal's. Glassy ones have 0.15 to 0.4 of it, and some lie between.", "The hybrid's gaps of these glasses can miss those of real films by about 2 eV either way. Silica's is 9.9 eV against a measured 8.9 (Afanas'ev and Stesmans, 2000)."], "against_photoemission": "This very pair wasn't compared. In the check's TiO₂ on Si, the barrier for holes is 1.13 eV above one group's measured value. This design may miss by another amount.", "this_stack": {"electron_barrier_ev": 0.623, "hole_barrier_ev": 3.182, "r2scan_gap_at_one_k_point_ev": 0.711}, "mean_of_all_stacks": {"electron_barrier_ev": 0.418, "hole_barrier_ev": 3.389, "percent_with_a_gap": 70.0}, "partly_crystallised": false, "strongest_bragg_peak_of_the_cations": 0.181, "mean_atom_of_the_channel_faces": {"bonds_to_insulator_anions": 2.0, "bonds_to_insulator_cations": 0.062, "bonds_along_the_face": 0.0, "share_with_under_four_bonds": 0.0}, "largest_force_left_ev_angstrom": 0.089, "quench_ps": 14.4, "structure_from_learned_potential": {"lattice_angstrom": [[10.88, 0.0, 0.0], [0.0, 10.88, 0.0], [0.0, 0.0, 30.554]], "sites_fractional": [["Si", 0.9787, 0.9756, 0.4507], ["Si", 0.2544, 0.2734, 0.4409], ["Si", 0.0032, 0.508, 0.4424], ["Si", 0.2014, 0.7228, 0.4553], ["Si", 0.5112, 0.0114, 0.4444], ["Si", 0.7079, 0.2258, 0.4414], ["Si", 0.4742, 0.4622, 0.4466], ["Si", 0.7708, 0.7691, 0.4455], ["Si", 0.1225, 0.3826, 0.3961], ["Si", 0.3658, 0.1203, 0.4014], ["Si", 0.1158, 0.8675, 0.4038], ["Si", 0.3651, 0.6243, 0.4095], ["Si", 0.6096, 0.3679, 0.3964], ["Si", 0.8711, 0.1211, 0.4051], ["Si", 0.6262, 0.8746, 0.4013], ["Si", 0.8692, 0.6251, 0.3995], ["Si", 0.9955, 0.2463, 0.3575], ["Si", 0.2431, 0.9928, 0.3579], ["Si", 0.9971, 0.7476, 0.3557], ["Si", 0.2532, 0.5074, 0.3561], ["Si", 0.4895, 0.2408, 0.354], ["Si", 0.7508, 0.9999, 0.3567], ["Si", 0.4948, 0.7456, 0.36], ["Si", 0.7445, 0.4965, 0.3564], ["Si", 0.125, 0.125, 0.3116], ["Si", 0.375, 0.375, 0.3116], ["Si", 0.125, 0.625, 0.3116], ["Si", 0.375, 0.875, 0.3116], ["Si", 0.625, 0.125, 0.3116], ["Si", 0.875, 0.375, 0.3116], ["Si", 0.625, 0.625, 0.3116], ["Si", 0.875, 0.875, 0.3116], ["Si", 0.0, 0.0, 0.2671], ["Si", 0.25, 0.25, 0.2671], ["Si", 0.0, 0.5, 0.2671], ["Si", 0.25, 0.75, 0.2671], ["Si", 0.5, 0.0, 0.2671], ["Si", 0.75, 0.25, 0.2671], ["Si", 0.5, 0.5, 0.2671], ["Si", 0.75, 0.75, 0.2671], ["Si", 0.125, 0.375, 0.2225], ["Si", 0.375, 0.125, 0.2225], ["Si", 0.125, 0.875, 0.2225], ["Si", 0.375, 0.625, 0.2225], ["Si", 0.625, 0.375, 0.2225], ["Si", 0.875, 0.125, 0.2225], ["Si", 0.625, 0.875, 0.2225], ["Si", 0.875, 0.625, 0.2225], ["Si", 0.0, 0.25, 0.178], ["Si", 0.25, 0.0, 0.178], ["Si", 0.0, 0.75, 0.178], ["Si", 0.25, 0.5, 0.178], ["Si", 0.5, 0.25, 0.178], ["Si", 0.75, 0.0, 0.178], ["Si", 0.5, 0.75, 0.178], ["Si", 0.75, 0.5, 0.178], ["Si", 0.125, 0.125, 0.1335], ["Si", 0.375, 0.375, 0.1335], ["Si", 0.125, 0.625, 0.1335], ["Si", 0.375, 0.875, 0.1335], ["Si", 0.625, 0.125, 0.1335], ["Si", 0.875, 0.375, 0.1335], ["Si", 0.625, 0.625, 0.1335], ["Si", 0.875, 0.875, 0.1335], ["Si", 0.0079, 0.9969, 0.0888], ["Si", 0.2488, 0.2472, 0.0869], ["Si", 0.9987, 0.5042, 0.0876], ["Si", 0.2443, 0.7537, 0.0875], ["Si", 0.4989, 0.0042, 0.0868], ["Si", 0.7435, 0.2535, 0.0892], ["Si", 0.5012, 0.5014, 0.0894], ["Si", 0.7497, 0.7478, 0.0878], ["Si", 0.1231, 0.3773, 0.0437], ["Si", 0.3738, 0.1265, 0.0386], ["Si", 0.128, 0.88, 0.0377], ["Si", 0.3741, 0.6258, 0.0467], ["Si", 0.6206, 0.3789, 0.0423], ["Si", 0.8799, 0.1288, 0.0503], ["Si", 0.626, 0.875, 0.0436], ["Si", 0.8732, 0.6263, 0.0402], ["Si", 0.9703, 0.2722, 0.0033], ["Si", 0.2794, 0.9798, 0.9886], ["Si", 0.9809, 0.7695, 0.9948], ["Si", 0.269, 0.4864, 0.0014], ["Si", 0.4769, 0.2785, 0.9955], ["Si", 0.7814, 0.9866, 0.0069], ["Si", 0.4788, 0.7644, 0.0011], ["Si", 0.7635, 0.4806, 0.9956], ["O", 0.7677, 0.3377, 0.6686], ["Ti", 0.6301, 0.4334, 0.8381], ["O", 0.4552, 0.0161, 0.6692], ["Ti", 0.504, 0.6309, 0.6118], ["Ti", 0.8503, 0.1862, 0.6944], ["Ca", 0.3534, 0.3736, 0.6688], ["Ca", 0.4687, 0.1332, 0.5337], ["O", 0.3575, 0.5608, 0.6345], ["O", 0.0279, 0.3245, 0.5468], ["O", 0.1487, 0.2292, 0.4745], ["Ti", 0.8553, 0.3269, 0.5276], ["O", 0.3097, 0.703, 0.7942], ["O", 0.6746, 0.8675, 0.644], ["O", 0.5284, 0.2423, 0.9483], ["O", 0.0048, 0.1337, 0.6963], ["Ti", 0.7742, 0.4318, 0.6161], ["Ca", 0.0459, 0.8732, 0.554], ["Ti", 0.9119, 0.3001, 0.8], ["O", 0.3989, 0.9904, 0.8604], ["O", 0.8913, 0.973, 0.8813], ["O", 0.8613, 0.3672, 0.9868], ["O", 0.802, 0.3964, 0.8377], ["O", 0.0038, 0.6361, 0.8636], ["Ti", 0.7806, 0.988, 0.7744], ["O", 0.0818, 0.0664, 0.5887], ["O", 0.526, 0.3837, 0.7066], ["O", 0.6709, 0.7198, 0.5735], ["O", 0.8078, 0.1233, 0.8099], ["O", 0.8802, 0.1552, 0.532], ["O", 0.6036, 0.4157, 0.7792], ["Ti", 0.651, 0.5916, 0.5278], ["O", 0.3001, 0.3154, 0.7455], ["O", 0.8739, 0.8787, 0.9819], ["Ca", 0.4022, 0.3551, 0.8966], ["Ti", 0.423, 0.4285, 0.7593], ["O", 0.2935, 0.1782, 0.8253], ["O", 0.4594, 0.9607, 0.4902], ["O", 0.03, 0.7141, 0.9493], ["O", 0.1011, 0.6086, 0.4658], ["O", 0.8289, 0.3073, 0.7464], ["O", 0.37, 0.384, 0.9825], ["Ti", 0.5287, 0.9511, 0.6229], ["Ti", 0.4237, 0.7251, 0.7422], ["O", 0.8356, 0.938, 0.569], ["Ti", 0.0286, 0.0234, 0.647], ["O", 0.0464, 0.0137, 0.4962], ["O", 0.1248, 0.0127, 0.8543], ["O", 0.368, 0.3589, 0.4625], ["Ti", 0.7028, 0.7203, 0.7944], ["Ti", 0.0911, 0.1722, 0.5283], ["Ca", 0.0266, 0.5405, 0.5447], ["O", 0.2511, 0.0539, 0.7426], ["O", 0.2221, 0.2392, 0.9001], ["O", 0.5247, 0.5249, 0.8812], ["O", 0.5615, 0.4973, 0.4875], ["O", 0.9322, 0.7097, 0.5772], ["O", 0.8666, 0.6635, 0.786], ["O", 0.2198, 0.7781, 0.5039], ["O", 0.6312, 0.5155, 0.6233], ["Ti", 0.6912, 0.7311, 0.6919], ["Ti", 0.7888, 0.1008, 0.581], ["O", 0.1503, 0.7056, 0.608], ["O", 0.4819, 0.6113, 0.554], ["Ti", 0.0615, 0.2792, 0.9069], ["O", 0.6702, 0.8848, 0.8134], ["O", 0.9325, 0.9416, 0.7889], ["O", 0.6038, 0.1264, 0.4607], ["Ti", 0.2401, 0.671, 0.6555], ["O", 0.938, 0.4483, 0.4846], ["Ti", 0.3263, 0.957, 0.7042], ["Ti", 0.3837, 0.631, 0.8416], ["Ti", 0.2595, 0.0739, 0.8785], ["Ti", 0.1099, 0.5997, 0.9118], ["O", 0.9383, 0.4992, 0.6189], ["O", 0.102, 0.6094, 0.6824], ["O", 0.0002, 0.4476, 0.7972], ["O", 0.3917, 0.9951, 0.5821], ["O", 0.7118, 0.5234, 0.948], ["O", 0.742, 0.3007, 0.4851], ["Ti", 0.5382, 0.9072, 0.8563], ["Ti", 0.983, 0.6562, 0.6355], ["O", 0.6378, 0.9845, 0.8943], ["O", 0.0473, 0.4417, 0.9108], ["O", 0.8759, 0.867, 0.4634], ["O", 0.2513, 0.0212, 0.9391], ["O", 0.957, 0.22, 0.8651], ["O", 0.2833, 0.7851, 0.6979], ["Ti", 0.7824, 0.9177, 0.9191], ["O", 0.724, 0.568, 0.7164], ["O", 0.8258, 0.6941, 0.653], ["O", 0.761, 0.0718, 0.7223], ["O", 0.7781, 0.4937, 0.5487], ["O", 0.5302, 0.692, 0.9587], ["O", 0.0188, 0.2066, 0.959], ["O", 0.7092, 0.7002, 0.4871], ["O", 0.7308, 0.8185, 0.7394], ["Ti", 0.6236, 0.6374, 0.9135], ["O", 0.3169, 0.2269, 0.6247], ["O", 0.0463, 0.1908, 0.7895], ["O", 0.4366, 0.8874, 0.7459], ["O", 0.2519, 0.1572, 0.5441], ["O", 0.529, 0.6989, 0.6896], ["O", 0.8589, 0.1096, 0.6355], ["O", 0.3807, 0.8686, 0.9855], ["Ca", 0.6925, 0.1914, 0.9067], ["O", 0.3879, 0.4691, 0.8169], ["Ti", 0.2622, 0.0919, 0.6038], ["Ti", 0.2169, 0.188, 0.7758], ["Ca", 0.3984, 0.8137, 0.5378], ["O", 0.5779, 0.2959, 0.8604], ["O", 0.3425, 0.5511, 0.7301], ["Ti", 0.8927, 0.5598, 0.8309], ["O", 0.7465, 0.052, 0.961], ["O", 0.2562, 0.6129, 0.8777], ["O", 0.4537, 0.7938, 0.6125], ["O", 0.2131, 0.5546, 0.9599], ["O", 0.7402, 0.7611, 0.9128], ["O", 0.9802, 0.8712, 0.6422], ["O", 0.5475, 0.6657, 0.7807], ["Ca", 0.14, 0.5968, 0.7619], ["Ti", 0.7906, 0.8023, 0.6006], ["O", 0.4995, 0.7509, 0.8693], ["Ti", 0.6868, 0.4122, 0.7217], ["Ti", 0.9681, 0.0513, 0.8346], ["O", 0.7659, 0.29, 0.5825], ["O", 0.7182, 0.6108, 0.8451], ["O", 0.6208, 0.0663, 0.585], ["O", 0.2037, 0.0022, 0.6562]]}, "structure_after_r2scan": {"lattice_angstrom": [[10.88, 0.0, 0.0], [0.0, 10.88, 0.0], [0.0, 0.0, 30.554]], "sites_fractional": [["Si", 0.983, 0.9746, 0.4506], ["Si", 0.2609, 0.2744, 0.4404], ["Si", 0.0094, 0.5094, 0.442], ["Si", 0.2084, 0.7229, 0.4548], ["Si", 0.5161, 0.0115, 0.4438], ["Si", 0.7133, 0.2259, 0.442], ["Si", 0.4797, 0.4619, 0.4465], ["Si", 0.7749, 0.7704, 0.4449], ["Si", 0.1264, 0.3823, 0.3962], ["Si", 0.3693, 0.1197, 0.4017], ["Si", 0.1198, 0.8672, 0.4042], ["Si", 0.3699, 0.6243, 0.4099], ["Si", 0.6148, 0.3678, 0.397], ["Si", 0.8752, 0.1215, 0.4059], ["Si", 0.6296, 0.8747, 0.4011], ["Si", 0.8723, 0.6247, 0.3999], ["Si", 0.9973, 0.2472, 0.3574], ["Si", 0.2449, 0.9937, 0.3577], ["Si", 0.9989, 0.7485, 0.3558], ["Si", 0.2552, 0.5083, 0.356], ["Si", 0.492, 0.2421, 0.3543], ["Si", 0.7532, 0.0016, 0.3566], ["Si", 0.4967, 0.7463, 0.3596], ["Si", 0.7464, 0.4976, 0.3562], ["Si", 0.125, 0.125, 0.3116], ["Si", 0.375, 0.375, 0.3116], ["Si", 0.125, 0.625, 0.3116], ["Si", 0.375, 0.875, 0.3116], ["Si", 0.625, 0.125, 0.3116], ["Si", 0.875, 0.375, 0.3116], ["Si", 0.625, 0.625, 0.3116], ["Si", 0.875, 0.875, 0.3116], ["Si", 0.0, 0.0, 0.2671], ["Si", 0.25, 0.25, 0.2671], ["Si", 0.0, 0.5, 0.2671], ["Si", 0.25, 0.75, 0.2671], ["Si", 0.5, 0.0, 0.2671], ["Si", 0.75, 0.25, 0.2671], ["Si", 0.5, 0.5, 0.2671], ["Si", 0.75, 0.75, 0.2671], ["Si", 0.125, 0.375, 0.2225], ["Si", 0.375, 0.125, 0.2225], ["Si", 0.125, 0.875, 0.2225], ["Si", 0.375, 0.625, 0.2225], ["Si", 0.625, 0.375, 0.2225], ["Si", 0.875, 0.125, 0.2225], ["Si", 0.625, 0.875, 0.2225], ["Si", 0.875, 0.625, 0.2225], ["Si", 0.0, 0.25, 0.178], ["Si", 0.25, 0.0, 0.178], ["Si", 0.0, 0.75, 0.178], ["Si", 0.25, 0.5, 0.178], ["Si", 0.5, 0.25, 0.178], ["Si", 0.75, 0.0, 0.178], ["Si", 0.5, 0.75, 0.178], ["Si", 0.75, 0.5, 0.178], ["Si", 0.125, 0.125, 0.1335], ["Si", 0.375, 0.375, 0.1335], ["Si", 0.125, 0.625, 0.1335], ["Si", 0.375, 0.875, 0.1335], ["Si", 0.625, 0.125, 0.1335], ["Si", 0.875, 0.375, 0.1335], ["Si", 0.625, 0.625, 0.1335], ["Si", 0.875, 0.875, 0.1335], ["Si", 0.01, 0.9961, 0.0891], ["Si", 0.2492, 0.2469, 0.087], ["Si", 0.0, 0.5029, 0.088], ["Si", 0.2468, 0.7531, 0.0879], ["Si", 0.4998, 0.0033, 0.0872], ["Si", 0.7455, 0.2528, 0.0895], ["Si", 0.5029, 0.5003, 0.0897], ["Si", 0.7513, 0.7464, 0.0881], ["Si", 0.1252, 0.3783, 0.0435], ["Si", 0.3755, 0.1264, 0.0391], ["Si", 0.1322, 0.8801, 0.038], ["Si", 0.3781, 0.6267, 0.0471], ["Si", 0.6235, 0.3787, 0.0425], ["Si", 0.8839, 0.1299, 0.0506], ["Si", 0.629, 0.875, 0.0443], ["Si", 0.8761, 0.6251, 0.0405], ["Si", 0.9734, 0.2729, 0.0031], ["Si", 0.2838, 0.9797, 0.99], ["Si", 0.9862, 0.7683, 0.9967], ["Si", 0.274, 0.4873, 0.0024], ["Si", 0.4791, 0.2783, 0.9972], ["Si", 0.7863, 0.9849, 0.0087], ["Si", 0.4834, 0.7656, 0.002], ["Si", 0.7672, 0.4801, 0.9964], ["O", 0.7862, 0.3409, 0.6698], ["Ti", 0.6509, 0.4388, 0.8397], ["O", 0.4756, 0.0168, 0.67], ["Ti", 0.5218, 0.6319, 0.6126], ["Ti", 0.8706, 0.1902, 0.6951], ["Ca", 0.3715, 0.3727, 0.6696], ["Ca", 0.4832, 0.1332, 0.5328], ["O", 0.3765, 0.5621, 0.6363], ["O", 0.0397, 0.3252, 0.5471], ["O", 0.1568, 0.2295, 0.4748], ["Ti", 0.8663, 0.3287, 0.5276], ["O", 0.3285, 0.7102, 0.7948], ["O", 0.6897, 0.8646, 0.6443], ["O", 0.5304, 0.2422, 0.9495], ["O", 0.0259, 0.1422, 0.6965], ["Ti", 0.7919, 0.4343, 0.6166], ["Ca", 0.0627, 0.8749, 0.5541], ["Ti", 0.9354, 0.3071, 0.8009], ["O", 0.4161, 0.9994, 0.8623], ["O", 0.9106, 0.977, 0.8831], ["O", 0.8618, 0.3644, 0.9853], ["O", 0.8222, 0.4026, 0.838], ["O", 0.0208, 0.6451, 0.8638], ["Ti", 0.7992, 0.9928, 0.7756], ["O", 0.098, 0.0676, 0.5895], ["O", 0.5444, 0.3871, 0.7079], ["O", 0.6861, 0.7184, 0.5731], ["O", 0.8257, 0.126, 0.8109], ["O", 0.895, 0.1554, 0.5334], ["O", 0.6192, 0.418, 0.7813], ["Ti", 0.6606, 0.5891, 0.5271], ["O", 0.3179, 0.3197, 0.7463], ["O", 0.8801, 0.8784, 0.9837], ["Ca", 0.4166, 0.3601, 0.8982], ["Ti", 0.4411, 0.433, 0.7606], ["O", 0.3123, 0.1888, 0.8275], ["O", 0.468, 0.9602, 0.4904], ["O", 0.036, 0.7156, 0.9504], ["O", 0.1069, 0.6096, 0.4659], ["O", 0.8476, 0.3107, 0.7478], ["O", 0.3747, 0.3853, 0.9834], ["Ti", 0.5448, 0.9516, 0.623], ["Ti", 0.4423, 0.73, 0.7432], ["O", 0.8533, 0.9384, 0.5713], ["Ti", 0.0501, 0.0264, 0.648], ["O", 0.0534, 0.0129, 0.496], ["O", 0.1435, 0.0191, 0.8539], ["O", 0.3729, 0.3599, 0.4629], ["Ti", 0.7188, 0.7254, 0.7961], ["Ti", 0.1008, 0.1719, 0.5279], ["Ca", 0.0422, 0.5401, 0.5435], ["O", 0.273, 0.0578, 0.7449], ["O", 0.2368, 0.2442, 0.9026], ["O", 0.537, 0.5321, 0.8799], ["O", 0.5687, 0.4946, 0.4878], ["O", 0.9499, 0.7114, 0.5782], ["O", 0.8812, 0.6669, 0.7868], ["O", 0.2306, 0.7757, 0.504], ["O", 0.6499, 0.5195, 0.6254], ["Ti", 0.7101, 0.7341, 0.693], ["Ti", 0.8054, 0.1019, 0.5825], ["O", 0.1701, 0.7043, 0.6077], ["O", 0.4966, 0.6094, 0.555], ["Ti", 0.0758, 0.2848, 0.9076], ["O", 0.6862, 0.89, 0.8142], ["O", 0.951, 0.9458, 0.7902], ["O", 0.6082, 0.1268, 0.4608], ["Ti", 0.2598, 0.6748, 0.6557], ["O", 0.9468, 0.4478, 0.4847], ["Ti", 0.346, 0.9614, 0.7052], ["Ti", 0.3975, 0.6363, 0.8432], ["Ti", 0.2743, 0.0798, 0.8807], ["Ti", 0.1218, 0.6063, 0.9133], ["O", 0.9551, 0.502, 0.6199], ["O", 0.1239, 0.6118, 0.6828], ["O", 0.0212, 0.4542, 0.7982], ["O", 0.4074, 0.995, 0.5824], ["O", 0.7178, 0.5258, 0.9482], ["O", 0.7496, 0.2965, 0.4868], ["Ti", 0.5547, 0.9151, 0.8574], ["Ti", 0.0034, 0.6591, 0.6361], ["O", 0.6569, 0.9944, 0.8935], ["O", 0.0578, 0.4473, 0.9104], ["O", 0.8794, 0.8674, 0.4641], ["O", 0.2572, 0.0221, 0.9399], ["O", 0.9768, 0.2264, 0.8639], ["O", 0.3021, 0.7912, 0.6986], ["Ti", 0.7977, 0.9228, 0.9202], ["O", 0.7422, 0.5694, 0.7175], ["O", 0.8466, 0.6992, 0.654], ["O", 0.7833, 0.0743, 0.7232], ["O", 0.7901, 0.4925, 0.5494], ["O", 0.5361, 0.6948, 0.9589], ["O", 0.0243, 0.2104, 0.9582], ["O", 0.7114, 0.701, 0.4866], ["O", 0.7492, 0.8206, 0.7405], ["Ti", 0.6334, 0.6437, 0.9146], ["O", 0.3445, 0.2312, 0.6219], ["O", 0.0667, 0.1977, 0.789], ["O", 0.4572, 0.8922, 0.7467], ["O", 0.2643, 0.1546, 0.5436], ["O", 0.5473, 0.7024, 0.6914], ["O", 0.8774, 0.1096, 0.6369], ["O", 0.3859, 0.8691, 0.9853], ["Ca", 0.7008, 0.1991, 0.9133], ["O", 0.3941, 0.4768, 0.8168], ["Ti", 0.2809, 0.0966, 0.603], ["Ti", 0.2376, 0.1928, 0.7775], ["Ca", 0.4106, 0.8119, 0.5371], ["O", 0.5972, 0.3039, 0.8636], ["O", 0.3625, 0.5559, 0.731], ["Ti", 0.9106, 0.5659, 0.8318], ["O", 0.7545, 0.0511, 0.9623], ["O", 0.2698, 0.622, 0.8787], ["O", 0.4687, 0.7938, 0.613], ["O", 0.2231, 0.557, 0.96], ["O", 0.7501, 0.768, 0.9141], ["O", 0.0096, 0.872, 0.6444], ["O", 0.5654, 0.6694, 0.7821], ["Ca", 0.1656, 0.5952, 0.7632], ["Ti", 0.8051, 0.7997, 0.6005], ["O", 0.5156, 0.7587, 0.8702], ["Ti", 0.7059, 0.4136, 0.7226], ["Ti", 0.9841, 0.0556, 0.8362], ["O", 0.7832, 0.2901, 0.5842], ["O", 0.7363, 0.6159, 0.8469], ["O", 0.6369, 0.0663, 0.5859], ["O", 0.2253, 0.0117, 0.6571]]}, "definitions": "The barrier for holes is the channel's valence edge less the insulator's, and that for electrons is the insulator's conduction edge less the channel's. By our own rule, the glass's valence edge passes over one filled level for every 20 anions, which in oxides usually puts it 0.2 to 0.7 eV under the highest, and with nitrogen can put it further. Its conduction edge passes over up to as many empty levels that are spread over fewer than ten atoms.", "run_times": ["r²SCAN and HSE06 on the channel's crystal in our DFT code (8 atoms): 26 s on 16 vCPUs (Intel Xeon).", "melt, quench and vibrations of the glass with PET-MAD, 6 runs (112 atoms): 832 to 1,968 s each on 4 vCPUs (AMD EPYC, Intel Xeon).", "r²SCAN relaxation of the glass in our DFT code, 6 runs (112 atoms): 443 to 1,408 s each on 16 vCPUs (Intel Xeon).", "levels of the glass in our DFT code, once with HSE06 and twice with dielectric-dependent PBE0, 6 runs (112 atoms): 625 to 1,072 s each on 16 vCPUs (Intel Xeon).", "melt and quench of the insulator on the channel with PET-MAD, 10 runs (216 atoms): 428 to 1,258 s each on 16 vCPUs (AMD EPYC, Intel Xeon).", "r²SCAN relaxation of the stack in our DFT code, 10 runs (216 atoms): 122 to 504 s each on 16 vCPUs (AMD EPYC, Intel Xeon)."]}